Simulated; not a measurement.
{"formula": "Pd7InGa2", "space_group": "I4/mmm", "property": "Bader charges", "method": {"name": "r²SCAN, with Bader's analysis of the density", "program": "our DFT code", "known_error": "In our tests on over 100 crystals, our DFT code's and VASP's mean charges of an element differed by 0.01 e in the median, and by about 0.3 e at most, in perchlorates, where our DFT code's match a calculation with all the electrons."}, "notes": ["A Bader charge is not an oxidation state: in a salt it's usually smaller, and in an alloy it also counts how the atoms share the space.", "Our own script averages the atoms' charges, and gives any maximum of the density on a bond between two like atoms of a non-metal or metalloid to those atoms.", "Electrons between the atoms, as in an electride, count as an atom's unless the density has a maximum there."], "values": {"mean_charges_e": {"Pd": -0.31, "In": 0.84, "Ga": 0.65}, "mean_basin_volumes_Å3": {"Pd": 17.7, "In": 14.8, "Ga": 11.5}}, "structure": {"cell": {"a": 4.075, "c": 19.482}, "sites": [["Pd", "2a", 0, 0, 0], ["Pd", "4d", 0, 0.5, 0.25], ["Pd", "8g", 0, 0.5, 0.0999], ["In", "2b", 0, 0, 0.5], ["Ga", "4e", 0, 0, 0.1746]], "relaxed_in": "r²SCAN", "starting_structure": "a calculated one from the Alexandria database"}, "ground_state": {"method": "r²SCAN", "program": "our DFT code", "energy_above_hull_meV_per_atom": 58, "magnetic_order": "none"}, "run_times": {"this_property": ["Our DFT code, r²SCAN single point with Bader charges (10 atoms, 576 k-points): 33 s on 4 vCPUs (Intel Xeon)."]}}